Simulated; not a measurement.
{"formula": "Ba5Ta2O10", "space_group": "Cmc2_1", "property": "electronic permittivity and Born charges", "method": {"name": "HSE06 perturbation theory, with the ions held, on the structure from r²SCAN", "program": "dft", "known_error": "In our tests of HSE06 on 19 crystals without moments, the electronic permittivity was typically 2% from the measured one, and at worst 35% too low."}, "notes": ["The indices and the reflectance, at normal incidence, hold well below the gap and above the vibrations, and the polarisability is by Clausius and Mossotti's relation. A single permittivity is a mean over directions, and the single index and the reflectance follow from the mean electronic permittivity. The principal indices are listed lowest first, and the birefringence is their spread.", "Tensors have x along a and y in the plane of a and b, and a Born tensor is that of the atom at its site's listed position, with a row for each direction of the field. An element's sites are numbered in the structure's order.", "The values leave out spin–orbit coupling.", "The remaining notes are on the crystal's structure and ground state.", "In a wide-gap oxide of Ti, V, Nb, Ta, Mo or W, the gap in r²SCAN is typically 0 to 15% below the measured edge of absorption, by our tests."], "caution": "Some of these results are doubtful; see the notes after them.", "structure": {"cell": {"a": 6.058, "b": 10.594, "c": 18.192}, "sites": [["Ba", "4a", 0, -0.0014, 0], ["Ba", "4a", 0, 0.0067, 0.2686], ["Ba", "4a", 0, 0.3138, 0.1122], ["Ba", "4a", 0, 0.3256, 0.8854], ["Ba", "4a", 0, 0.3442, 0.6567], ["Ta", "4a", 0, 0.3328, 0.4637], ["Ta", "4a", 0, 0.3434, 0.3033], ["O", "4a", 0, 0.0718, 0.1334], ["O", "4a", 0, 0.1941, 0.3734], ["O", "4a", 0, 0.475, 0.5259], ["O", "4a", 0, 0.4863, 0.7651], ["O", "8b", 0.2198, 0.4078, 0.3882], ["O", "8b", 0.2299, 0.2368, 0.5094], ["O", "8b", 0.2389, 0.2851, 0.2451]], "relaxed_in": "r²SCAN", "starting_structure": "a guess, made by putting other elements into another crystal's structure, and relaxing or resizing it with learned potentials"}, "values": {"electronic_permittivity": 3.74, "refractive_index": 1.93, "principal_refractive_indices": [1.913, 1.925, 1.965], "birefringence": 0.051, "reflectance_below_the_gap": 0.101, "electronic_polarisability_Å3_per_formula_unit": 33.3, "electronic_permittivity_tensor": [[3.66, 0, 0], [0, 3.71, 0], [0, 0, 3.86]], "born_charges_e": [{"site": "Ba1", "mean": 2.71, "tensor": [[2.58, 0, 0], [0, 2.76, 0.21], [0, 0.26, 2.8]]}, {"site": "Ba2", "mean": 2.71, "tensor": [[2.62, 0, 0], [0, 2.7, -0.17], [0, -0.23, 2.81]]}, {"site": "Ba3", "mean": 2.94, "tensor": [[2.37, 0, 0], [0, 2.9, -0.09], [0, -0.23, 3.57]]}, {"site": "Ba4", "mean": 2.72, "tensor": [[2.95, 0, 0], [0, 2.9, -0.3], [0, -0.15, 2.31]]}, {"site": "Ba5", "mean": 2.95, "tensor": [[2.75, 0, 0], [0, 2.44, 0.06], [0, -0.16, 3.64]]}, {"site": "Ta1", "mean": 5.26, "tensor": [[5.13, 0, 0], [0, 4.89, -0.21], [0, -0.3, 5.76]]}, {"site": "Ta2", "mean": 5.31, "tensor": [[4.95, 0, 0], [0, 5.14, -0.19], [0, -0.22, 5.85]]}, {"site": "O1", "mean": -2.58, "tensor": [[-2.02, 0, 0], [0, -2.46, 0.06], [0, 0.09, -3.24]]}, {"site": "O2", "mean": -2.45, "tensor": [[-1.64, 0, 0], [0, -2.88, 0.08], [0, 0.12, -2.83]]}, {"site": "O3", "mean": -2.36, "tensor": [[-1.52, 0, 0], [0, -2.96, -1.09], [0, -0.98, -2.6]]}, {"site": "O4", "mean": -2.52, "tensor": [[-1.6, 0, 0], [0, -3.56, -0.91], [0, -0.99, -2.4]]}, {"site": "O5", "mean": -2.47, "tensor": [[-2.58, -0.5, -0.02], [-0.51, -1.92, 0.12], [0.03, 0.08, -2.91]]}, {"site": "O6", "mean": -2.47, "tensor": [[-2.86, 0.83, -0.83], [0.74, -2.15, 0.44], [-0.85, 0.56, -2.4]]}, {"site": "O7", "mean": -2.41, "tensor": [[-2.85, 0.55, 0.92], [0.57, -1.86, -0.6], [0.92, -0.53, -2.53]]}]}, "ground_state": {"method": "r²SCAN", "program": "dft", "energy_above_hull_meV_per_atom": 5, "magnetic_order": "none"}, "notes_on_the_results": {"notes": ["The structure's stability wasn't tested in HSE06. In r²SCAN a vibration at Γ is imaginary, at 74i cm⁻¹."]}, "run_times": {"this_property": ["HSE06 single point (34 atoms, 9 k-points): 31 s on 16 vCPUs (AMD EPYC).", "HSE06 DFPT permittivity and Born charges with their ground state (34 atoms, 9 k-points, further k-points of its own for the field's response): 92 s on 32 vCPUs (AMD EPYC).", "Together these used 57 vCPU-minutes."]}}